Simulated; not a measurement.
{"formula": "Ba4Nb3O12", "space_group": "P6_3mc", "property": "magnetic moments under pressure", "method": {"name": "r²SCAN, from cells of slightly less and more volume with the shape and atoms relaxed, at 0 K", "program": "dft", "known_error": "In our tests of r²SCAN on three strongly magnetic metals, the net moment's fall with pressure was within 12% of the measured one in two of them, but three times too small in YFe₂, and in 29 crystals whose d ln m/d ln V was 1 or more, another meta-GGA found no magnetic order in half, and typically differed by a factor of two in the rest."}, "notes": ["The remaining notes are on the crystal's structure and ground state.", "Without a U, r²SCAN can turn an insulating oxide or halide with moments into a metal.", "r²SCAN can give a metal moments that are too large, or that the real one lacks, and can choose the wrong order."], "caution": "Some of these results are doubtful; see the notes after them.", "values": {"log_moment_slope_with_log_volume": 0.18, "hydrostatic_bulk_modulus_GPa": 97.7}, "structure": {"cell": {"a": 5.837, "c": 19.18}, "sites": [["Ba", "2a", 0, 0, 0], ["Ba", "2b", "1/3", "2/3", 0.137], ["Ba", "2b", "1/3", "2/3", 0.362], ["Ba", "2b", "1/3", "2/3", 0.7364], ["Nb", "2a", 0, 0, 0.295], ["Nb", "2b", "1/3", "2/3", 0.5569], ["Nb", "2b", "1/3", "2/3", 0.9284], ["O", "6c", 0.1632, 0.8368, 0.2509], ["O", "6c", 0.1701, 0.8299, 0.8689], ["O", "6c", 0.1765, 0.8235, 0.6073], ["O", "6c", 0.4974, 0.5026, 0.9859]], "relaxed_in": "r²SCAN", "starting_structure": "a calculated one from the Materials Project"}, "ground_state": {"method": "r²SCAN", "program": "dft", "energy_above_hull_meV_per_atom": 84, "magnetic_order": "ferromagnetic", "kind_of_order_is_decided_in_this_method": false}, "notes_on_the_results": {"notes": ["With 2% less and more volume (steps of 0.02 in ln V), and the shape and atoms relaxed, in the same magnetic order, the pressure changes by +2.06 and −1.85 GPa, which is a bulk modulus of 97.7 GPa. Each 1% of volume changes a by 0.28% and c by 0.43%.", "The integral of the spin density's size, which is 0.07 μB per atom, changes by −0.44% when squeezed and by +0.28% when stretched, so d ln m/d ln V is 0.18. The net moment doesn't change.", "Its elastic constants didn't settle whether the structure is mechanically stable, and these results are for it with its symmetry kept.", "The remaining notes are on the crystal's structure and ground state.", "The magnetic order is undecided, since a rougher run with opposed spins, which are slight within the atomic spheres, ended near or below parallel spins and wasn't followed up.", "The ground state's Fermi level lies about 0.2 eV below a gap of about 3.3 eV, with 2 holes between them for every 38 atoms."]}, "run_times": {"this_property": ["r²SCAN relaxation in a fixed cell, 5 runs (38 atoms, 243 k-points, spin-polarised): from 3.3 min (3 steps) to 4.8 min (7 steps) on 16 vCPUs (AMD EPYC), summing to 21 min."]}}